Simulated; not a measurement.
{"formula": "KBaNbSe4", "space_group": "P2_1/m", "property": "band gap", "method": {"name": "HSE06, without phonons or spin–orbit coupling, but for the values that name the coupling", "program": "dft", "known_error": "In our tests on 150 semiconductors to which it gave 1 to 4 eV, HSE06 missed the measured gap by 0.3 eV on average, and was up to about 1 eV too narrow in ionic ones."}, "notes": ["HSE06's band edges were sought on its k-mesh, at points where the ground state's bands lie at or near their edges, and where its own levels pointed to a narrower gap. So a place that symmetry doesn't fix is usually taken from those bands, and is only rough.", "Coordinates of k are in the reciprocal axes of the conventional cell."], "values": {"band_gap_eV": 2.45, "gap_type": "indirect, but nearly direct", "valence_top_at": "near k = (0.31, 0, 0.08)", "conduction_bottom_at": "Γ", "least_direct_gap_eV": 2.47, "least_direct_gap_at": "Γ", "band_gap_with_spin_orbit_eV": 2.44}, "structure": {"cell": {"a": 7.315, "b": 7.144, "c": 9.146, "beta": 108.02}, "sites": [["K", "2e", 0.2098, 0.25, 0.4253], ["Ba", "2e", 0.2734, 0.25, 0.9522], ["Nb", "2e", 0.7015, 0.25, 0.7908], ["Se", "2e", 0.8767, 0.25, 0.0615], ["Se", "2e", 0.9099, 0.25, 0.6343], ["Se", "4f", 0.4875, 0.5118, 0.737]], "relaxed_in": "r²SCAN+rVV10", "starting_structure": "a calculated one from the Alexandria database"}, "ground_state": {"method": "r²SCAN+rVV10", "program": "dft", "energy_above_hull_meV_per_atom": 0, "band_gap_eV": 1.95, "magnetic_order": "none"}, "notes_on_the_results": {"notes": ["The gap with spin–orbit coupling is HSE06's, less the 0.01 eV that the coupling takes from the gap in r²SCAN on this structure."]}, "run_times": {"this_property": ["HSE06 single point with band energies (14 atoms, 24 k-points, bands at 6 k-points): 18 s on 16 vCPUs (AMD EPYC).", "r²SCAN single point (14 atoms, 24 k-points): 21 s on 4 vCPUs (Intel Xeon).", "r²SCAN single point (14 atoms, 90 k-points): 7 s on 16 vCPUs (AMD EPYC).", "r²SCAN single point with band energies (14 atoms, 24 k-points, bands at 76 k-points): 10 s on 16 vCPUs (AMD EPYC).", "r²SCAN single point with band energies, 2 runs (14 atoms, 24 k-points): 20 s (bands at 10 k-points) and 25 s (bands at 23 k-points) on 4 vCPUs (Intel Xeon).", "r²SCAN+SOC single point with band energies (14 atoms, 24 k-points, with a search for the band edges over many further k-points): 15 s on 16 vCPUs (AMD EPYC).", "Together these used 18 vCPU-minutes.", "Of these, the runs added for a study of the band edges with spin–orbit coupling (methods run: r²SCAN, r²SCAN+SOC) used 13 vCPU-minutes.", "A calculation may also rest on runs that weren't added for it."]}}